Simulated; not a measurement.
{"formula": "K2ScCl5", "space_group": "Pnma", "property": "electric field gradients and quadrupole couplings", "method": {"name": "r²SCAN+rVV10", "program": "dft", "known_error": "In our tests on 74 crystals, 83 quadrupole couplings of various elements lay typically 10% from the measured ones, and within 25% four times in five, though small ones can be far off."}, "notes": ["The gradients are for atoms at rest. Vzz is the tensor's principal value of largest size. A coupling is the size of eQVzz/h, for the isotope's tabulated quadrupole moment Q (Stone, IAEA, INDC(NDS)-0833, 2021). A site's number counts its element's sites in the structure's order.", "The remaining notes are on the crystal's structure and ground state.", "The gap of a halide in r²SCAN+rVV10 is typically 25 to 35% too narrow, by our tests."], "structure": {"cell": {"a": 8.888, "b": 6.958, "c": 13.932}, "sites": [["K", "4c", 0.0429, 0.25, 0.2019], ["K", "4c", 0.3173, 0.25, 0.9134], ["Sc", "4c", 0.306, 0.25, 0.5604], ["Cl", "4a", 0, 0, 0], ["Cl", "4c", 0.2207, 0.25, 0.3895], ["Cl", "4c", 0.4554, 0.25, 0.7074], ["Cl", "8d", 0.1436, 0.5069, 0.6088]], "relaxed_in": "r²SCAN+rVV10", "starting_structure": "a calculated one from the Alexandria database"}, "values": {"sites": {"K1": {"Vzz_1e21_V_per_m2": -1.29, "asymmetry": 0.09, "isotope": "39K", "quadrupole_coupling_size_MHz": 1.88, "highest_NQR_line_MHz": 0.939}, "K2": {"Vzz_1e21_V_per_m2": -1.03, "asymmetry": 0.37, "isotope": "39K", "quadrupole_coupling_size_MHz": 1.5, "highest_NQR_line_MHz": 0.768}, "Sc": {"Vzz_1e21_V_per_m2": -1.18, "asymmetry": 0.56, "isotope": "45Sc", "quadrupole_coupling_size_MHz": 6.26, "highest_NQR_line_MHz": 1.3}, "Cl1": {"Vzz_1e21_V_per_m2": 8.18, "asymmetry": 0.32, "Vzz_axis": "towards a neighbouring Sc", "isotope": "35Cl", "quadrupole_coupling_size_MHz": 16.2, "highest_NQR_line_MHz": 8.22}, "Cl2": {"Vzz_1e21_V_per_m2": 5.31, "asymmetry": 0.43, "Vzz_axis": "towards a neighbouring Sc", "isotope": "35Cl", "quadrupole_coupling_size_MHz": 10.5, "highest_NQR_line_MHz": 5.4}, "Cl3": {"Vzz_1e21_V_per_m2": 3.58, "asymmetry": 0.13, "Vzz_axis": "towards a neighbouring Sc", "isotope": "35Cl", "quadrupole_coupling_size_MHz": 7.07, "highest_NQR_line_MHz": 3.54}, "Cl4": {"Vzz_1e21_V_per_m2": 3.98, "asymmetry": 0.4, "Vzz_axis": "towards a neighbouring Sc", "isotope": "35Cl", "quadrupole_coupling_size_MHz": 7.87, "highest_NQR_line_MHz": 4.04}}}, "ground_state": {"method": "r²SCAN+rVV10", "program": "dft", "energy_above_hull_meV_per_atom": 11, "magnetic_order": "none"}, "notes_on_the_results": {"notes": ["By Löwdin's projections, Cl1's p orbital along the axis of Vzz holds 1.77 electrons, and the two across it 1.92 each on average; Cl2's p orbital along the axis of Vzz holds 1.82 electrons, and the two across it 1.91 each on average; Cl4's p orbital along the axis of Vzz holds 1.79 electrons, and the two across it 1.89 each on average. These counts move charge from anions to cations, so they compare only between sites with like neighbours, and to about 0.03 electron. In our tests an imbalance of under 0.2 electron followed the gradient poorly."]}, "run_times": {"this_property": ["r²SCAN+rVV10 single point with electric field gradients (32 atoms, 48 k-points): 25 s on 16 vCPUs (Intel Xeon).", "r²SCAN+rVV10 single point (32 atoms, 48 k-points): 51 s on 16 vCPUs (Intel Xeon).", "Together these used 20 vCPU-minutes."]}}